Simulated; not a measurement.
{"material": "amorphous Ta₉₃Ge₇ oxide", "family": "optical oxide films and glasses", "design": {"base": "Ta", "second": "Ge", "second_percent": 7, "third": null, "third_percent": 0, "fourth": null, "fourth_percent": 0}, "nominal_atomic_percent": {"Ge": 2.02, "O": 71.14, "Ta": 26.84}, "method": "One cell of this glass, which learned potentials quenched from the melt and DFT then relaxed. One cell's values scatter about the glass's. Springs kept the hot anions from pairing. So fast a quench leaves more disorder than a real glass has, and the composition may really crystallise or unmix. VASP then calculated the cells in r²SCAN+rVV10 at one k-point, without spin. A cell counts as relaxed if no force is over 0.15 eV/Å. A learned potential proposes how the ions follow a strain or a field, and directions in which it slides are pinned. That can leave one cell's modulus a fifth too high. The moduli are Voigt's averages, an upper bound. Neighbours are counted within 1.32 times the cation's usual distance to its three nearest anions, and their means are over the cations. The mean bond length averages each kind of bond's median. The formation energy is from the elements' crystals and molecules, whose runs had their own cutoff and k-meshes, with no correction. The electrons' responses are plain r²SCAN's. The spectrum is of independent electrons on a finer mesh, with the empty bands raised by HSE06's shift. Tauc's line is fitted where α is 30,000 to 200,000 per cm, and no gap is given where it ends well below the cells' lowest transitions. The index is at 633 nm, from ε∞ in a finite field, with that spectrum's dispersion.", "check_against_measurements": {"summary": "Against measurements on dense films and bulk glasses of oxides and oxynitrides, this method's mean error, and its root-mean-square error in a change, were: density 1% low and 5% (45 cases); Young's modulus 18% low and 21% (29 cases); index 1% high and 3% (34 cases); dielectric constant κ 3% low and 37% (76 cases); Tauc gap 13% low and 23% (31 cases, and 1 with no value). Over amorphous materials of all sorts, they were 1% high and 2% for 50 bond lengths, and 1% high and 13% for 53 coordination numbers. No formation energy or thermal conductivity was compared.", "properties": {"density": {"bar": "met", "least_change_taken_as_resolved": "12%"}, "Young's modulus": {"bar": "missed, with an error in a change of 21% (23% among films), against a bar of 11% and 64% for predicting no change", "least_change_taken_as_resolved": "26%"}, "refractive index": {"bar": "missed, with an error in a change of 4.1% among films, against a bar of 3.5% and 19% for predicting no change", "least_change_taken_as_resolved": "7%"}, "dielectric constant κ": {"bar": "missed, with an error in a change of 37% (45% among films), against a bar of 15% and 90% for predicting no change", "least_change_taken_as_resolved": "57%"}, "Tauc gap": {"bar": "missed, with an error in a change of 23%, against a bar of 9% and 39% for predicting no change", "least_change_taken_as_resolved": "26%"}, "mean bond length": {"bar": "missed, with an error in a change of 2.7% among films, against a bar of 2% and 22% for predicting no change", "least_change_taken_as_resolved": "4%"}, "mean coordination number": {"bar": "missed, with an error in a change of 13% (15% among films), against a bar of 10% and 69% for predicting no change", "least_change_taken_as_resolved": "17%"}}}, "atoms_in_the_cell": {"Ge": 2, "O": 69, "Ta": 26}, "density_g_per_cm3": 6.952, "youngs_modulus_gpa": 81.253, "mean_coordination": 5.571, "mean_bond_length_angstrom": 1.942, "formation_energy_ev_per_atom": -2.932, "bulk_modulus_gpa": 68.112, "shear_modulus_gpa": 31.223, "failures": [], "structure_from_the_learned_potential": {"cubic_cell_side_angstrom": 11.265, "positions_angstrom": {"Ge": [[9.313, 4.341, 7.701], [0.067, 4.567, 2.072]], "O": [[6.211, 0.967, 5.89], [6.212, 4.2, 2.879], [2.054, 10.451, 3.758], [8.501, 3.101, 8.623], [1.852, 6.034, 9.135], [5.956, 6.394, 6.907], [8.676, 1.766, 10.959], [7.234, 9.785, 9.773], [10.828, 6.266, 2.312], [2.422, 7.606, 2.76], [1.562, 4.883, 3.227], [4.349, 2.337, 7.267], [2.235, 10.801, 1.106], [5.677, 3.89, 5.52], [6.498, 4.651, 9.284], [10.763, 3.428, 3.411], [6.964, 3.418, 0.486], [1.052, 8.379, 10.864], [8.503, 5.83, 8.057], [3.511, 8.652, 0.091], [9.543, 8.221, 0.561], [5.964, 6.78, 4.322], [9.402, 11.055, 9.534], [3.201, 6.149, 0.102], [8.405, 7.857, 2.68], [9.996, 8.342, 8.944], [7.713, 5.809, 1.138], [2.201, 2.05, 2.657], [2.67, 9.038, 8.997], [3.487, 0.369, 10.009], [11.01, 4.529, 8.218], [3.778, 3.509, 4.014], [10.21, 8.664, 4.071], [5.599, 7.599, 1.55], [0.679, 11.099, 10.176], [7.879, 2.36, 2.603], [8.917, 1.332, 5.147], [5.36, 1.465, 3.589], [7.443, 8.237, 7.686], [11.174, 2.679, 10.088], [3.379, 5.96, 5.062], [8.569, 7.034, 5.448], [9.876, 4.029, 1.149], [2.416, 3.404, 9.429], [3.084, 1.226, 5.3], [4.001, 5.497, 2.447], [2.154, 1.03, 7.907], [8.243, 10.667, 3.556], [4.372, 2.937, 1.286], [0.421, 2.493, 6.357], [6.861, 0.979, 9.55], [8.596, 10.54, 6.855], [0.557, 10.524, 6.287], [1.465, 8.225, 5.14], [6.645, 9.461, 5.345], [7.467, 9.603, 1.115], [4.78, 6.957, 9.152], [11.043, 10.32, 2.641], [0.082, 1.308, 1.183], [10.942, 5.763, 10.652], [1.393, 4.107, 0.902], [6.312, 0.684, 0.905], [11.261, 6.165, 4.907], [8.685, 5.147, 3.548], [9.392, 10.968, 0.801], [5.118, 2.656, 9.84], [7.297, 7.295, 10.305], [0.279, 0.959, 4.348], [9.462, 3.866, 6.029]], "Ta": [[1.488, 0.948, 6.217], [7.379, 7.612, 0.897], [7.094, 2.83, 9.925], [3.75, 7.268, 1.453], [8.605, 9.599, 8.516], [6.713, 6.362, 8.692], [5.119, 5.085, 4.141], [10.348, 2.528, 4.965], [10.712, 7.617, 10.546], [2.32, 10.255, 10.501], [0.544, 9.719, 4.566], [3.612, 2.037, 8.98], [9.747, 6.696, 3.905], [4.766, 2.194, 5.368], [10.515, 1.066, 10.779], [7.63, 11.163, 5.354], [7.672, 11.207, 11.013], [3.096, 7.322, 9.735], [1.26, 0.443, 2.423], [8.217, 4.167, 1.985], [2.948, 3.71, 2.189], [1.846, 6.522, 4.264], [6.048, 2.168, 2.018], [6.884, 7.631, 5.805], [0.783, 4.416, 9.737], [9.187, 9.677, 2.314]]}}, "structure_relaxed_by_dft": {"cubic_cell_side_angstrom": 11.245, "positions_angstrom": {"Ge": [[9.311, 4.334, 7.686], [0.06, 4.563, 2.054]], "O": [[6.169, 0.957, 5.899], [6.2, 4.168, 2.877], [2.067, 10.443, 3.781], [8.507, 3.076, 8.593], [1.844, 6.034, 9.097], [5.94, 6.364, 6.887], [8.652, 1.764, 10.939], [7.224, 9.737, 9.766], [10.817, 6.275, 2.31], [2.4, 7.595, 2.757], [1.571, 4.886, 3.19], [4.336, 2.351, 7.256], [2.254, 10.808, 1.108], [5.672, 3.888, 5.514], [6.507, 4.636, 9.288], [10.754, 3.419, 3.386], [6.941, 3.408, 0.492], [1.055, 8.386, 10.839], [8.5, 5.827, 8.036], [3.507, 8.66, 0.084], [9.543, 8.227, 0.574], [5.96, 6.774, 4.288], [9.387, 11.016, 9.532], [3.16, 6.156, 0.092], [8.394, 7.828, 2.685], [9.989, 8.316, 8.91], [7.672, 5.79, 1.163], [2.179, 2.072, 2.65], [2.677, 9.037, 8.961], [3.517, 0.359, 9.982], [11.0, 4.52, 8.219], [3.765, 3.512, 3.994], [10.198, 8.648, 4.057], [5.587, 7.599, 1.515], [0.688, 11.091, 10.182], [7.873, 2.33, 2.596], [8.863, 1.353, 5.139], [5.343, 1.453, 3.582], [7.413, 8.22, 7.668], [11.15, 2.675, 10.078], [3.379, 5.94, 5.052], [8.555, 7.035, 5.449], [9.852, 4.029, 1.126], [2.431, 3.416, 9.449], [3.053, 1.256, 5.302], [4.014, 5.495, 2.418], [2.135, 1.055, 7.914], [8.245, 10.638, 3.565], [4.362, 2.923, 1.265], [0.384, 2.496, 6.351], [6.854, 0.958, 9.516], [8.579, 10.524, 6.843], [0.544, 10.495, 6.306], [1.469, 8.21, 5.147], [6.61, 9.453, 5.336], [7.464, 9.584, 1.127], [4.795, 6.953, 9.147], [11.061, 10.275, 2.625], [0.075, 1.322, 1.205], [10.922, 5.755, 10.647], [1.38, 4.11, 0.859], [6.289, 0.665, 0.896], [11.243, 6.134, 4.911], [8.684, 5.121, 3.553], [9.38, 10.956, 0.812], [5.126, 2.645, 9.834], [7.343, 7.268, 10.281], [0.256, 0.939, 4.349], [9.442, 3.89, 6.002]], "Ta": [[1.459, 0.953, 6.223], [7.376, 7.596, 0.896], [7.103, 2.814, 9.908], [3.734, 7.261, 1.452], [8.592, 9.566, 8.497], [6.712, 6.345, 8.674], [5.106, 5.079, 4.136], [10.308, 2.533, 4.946], [10.697, 7.608, 10.526], [2.344, 10.235, 10.48], [0.546, 9.71, 4.574], [3.614, 2.043, 8.969], [9.72, 6.684, 3.907], [4.749, 2.197, 5.355], [10.5, 1.054, 10.782], [7.599, 11.145, 5.348], [7.658, 11.171, 10.989], [3.09, 7.311, 9.697], [1.272, 0.444, 2.426], [8.199, 4.145, 1.988], [2.946, 3.718, 2.165], [1.832, 6.51, 4.267], [6.034, 2.156, 2.003], [6.856, 7.62, 5.789], [0.788, 4.398, 9.757], [9.192, 9.652, 2.317]]}}, "run_times": ["melt and quench on the learned potential PET-MAD-S 1.6 (with VASP's single points, to correct its pressure), 6 runs (97 atoms): 5,132 to 7,922 s each on 4 vCPUs (AMD EPYC).", "r²SCAN+rVV10 relaxation in VASP, 6 runs (97 atoms): 498 to 4,452 s each on 16 vCPUs (AMD EPYC, Intel Xeon).", "r²SCAN response to a field in VASP, 4 runs (97 atoms): 1,584 to 2,979 s each on 16 vCPUs (AMD EPYC, Intel Xeon).", "r²SCAN+rVV10 force constants in VASP, 4 runs (97 atoms): 929 to 1,106 s each on 16 vCPUs (AMD EPYC).", "r²SCAN+rVV10 elastic constants in VASP, 5 runs (97 atoms): 1,385 to 2,416 s each on 16 vCPUs (AMD EPYC, Intel Xeon).", "HSE06 levels in VASP, 4 runs (97 atoms): 218 to 401 s each on 16 vCPUs (AMD EPYC, Intel Xeon).", "r²SCAN optical spectrum in VASP, 4 runs (97 atoms): 626 to 962 s each on 16 vCPUs (AMD EPYC).", "r²SCAN+rVV10 elastic constants in VASP, with no result: 1,621 s on 16 vCPUs (Intel Xeon)."]}